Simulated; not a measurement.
{"formula": "Ti3WN4", "space_group": "Pm-3m", "property": "optical response and colour of a metal", "method": {"name": "r²SCAN", "program": "dft", "known_error": "In our tests on 21 metals, its reflectance near 633 nm missed the measured one by 4 percentage points in the median, but by 19 to 28 in copper, TiN and AuAl₂, and in an earlier test by 38 in VN."}, "notes": ["The spectrum is that of independent particles, without local fields or spin–orbit coupling. The free electrons' damping isn't calculated, but taken as 0.1 eV. The transitions between bands are smeared by 0.1 eV, and their lifetimes, which would smooth peaks and dips, are left out.", "A reflectance is a flat surface's at normal incidence, and the colour is that of its mirror reflection in daylight. They and ε are means over polarisations. The film is free-standing and has that mean ε, and the sunlight is AM1.5G. The sphere is far smaller than the wavelength, and a value for a range is a mean over photon energy.", "The lowest plasmon is taken as the first energy at which ε₁ rises through zero with an ε₂ under 2, or under 5 if that zero is sharp. The strongest peak of energy loss can lie far higher. Over 8 eV ε₁ often grazes zero, so the plasmon can be many eV wide, and another zero could have counted. Its energy hasn't been tested against measurement."], "structure": {"cell": {"a": 4.253}, "sites": [["Ti", "3c", 0, 0.5, 0.5], ["W", "1a", 0, 0, 0], ["N", "1b", 0.5, 0.5, 0.5], ["N", "3d", 0.5, 0, 0]], "relaxed_in": "r²SCAN", "starting_structure": "an ordered model of a disordered alloy, made by putting other elements into a structure from the Materials Project or the Crystallography Open Database and relaxing it with the learned potential PET-OMat"}, "values": {"unscreened_plasma_energy_of_free_electrons_eV": 8.43, "lowest_plasmon_eV": 16.2, "interband_onset_eV": null, "reflectance_percent": {"450 nm": 65, "550 nm": 83, "633 nm": 90, "650 nm": 90}, "permittivity_at_633_nm": {"ε1": -17, "ε2": 4.1}, "interband_ε2": {"0.5 eV": 49, "0.75 eV": 26, "1 eV": 15, "1.25 eV": 12, "1.5 eV": 7.7, "2 eV": 3.0, "3 eV": 2.4, "5 eV": 5.6}, "plasmonic_quality_−ε1/ε2_at_633_nm": 4.1, "colour_CIELAB": {"L*": 93, "a*": -2, "b*": 15, "C*": 15}, "sunlight_absorbed_by_an_opaque_piece_percent": 16, "daylight_through_a_10_nm_film_percent": 52, "absorption_of_a_small_sphere_in_water_um2_per_um3": {"400 to 700 nm": 44, "700 to 1350 nm": 1.2}, "mean_interband_ε2_from_800_to_2500_nm": 19}, "ground_state": {"method": "r²SCAN", "program": "dft", "energy_above_hull_meV_per_atom": 138, "magnetic_order": "none"}, "notes_on_the_results": {"notes": ["The mean ε₁ first rises through zero at 3.15 eV, but with an ε₂ of 3.2 that is too damped to count as a plasmon. With such a loss a zero counts only if its width is under a fifth of its energy, and this one's width is 0.97 eV. The lowest zero that is sharp, or has little loss, is the plasmon at 16.20 eV.", "Up to 8 eV, the mean ε₂ of the transitions between bands has a local peak of 9.1 at 7.2 eV. It is already over 1 at 0.3 eV, the lowest energy that is looked at, so no onset is given. A clear window, in which it stays under 1 just above the plasmon, is looked for only where the plasmon lies under 5 eV.", "Between 0.5 and 5 eV, a small sphere of it in water absorbs with its most prominent peak at 2.82 eV, where its cross-section for each volume is 115 μm² per μm³ and ε is −3.4 + 2.6i. The sphere's plasmon needs ε₁ near −3.5 and a small ε₂."]}, "run_times": {"this_property": ["r²SCAN single point with independent-particle optics (8 atoms, 686 k-points, 47 empty bands): 7.1 min on 4 vCPUs (AMD EPYC)."]}}